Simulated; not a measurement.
{"formula": "Ca4(CN2)N2", "space_group": "Pnma", "property": "point defect", "of": {"defect": "S on N's site", "site": ["N", "4c", 0.5003, 0.25, 0.6167]}, "method": {"name": "HSE06 supercell at one k-point, with the atoms held where r²SCAN left them after a search in PBEsol, and corrected for its size", "program": "VASP 6.6.1, with our DFT code for the band gap and the permittivities, and pydefect 0.10.1 for the correction"}, "notes": ["Only the nearest neighbours are listed, so longer bonds may be left out.", "The remaining notes are on the crystal's structure and ground state.", "The gap in r²SCAN is typically 20 to 30% too narrow, by our tests."], "caution": "Some of these results are doubtful; see the notes after them.", "structure": {"cell": {"a": 11.414, "b": 3.555, "c": 13.841}, "sites": [["Ca", "4c", 0.1133, 0.25, 0.1718], ["Ca", "4c", 0.1403, 0.25, 0.7605], ["Ca", "4c", 0.3764, 0.25, 0.8845], ["Ca", "4c", 0.3797, 0.25, 0.46], ["C", "4c", 0.3603, 0.25, 0.0873], ["N", "4c", 0.2332, 0.25, 0.3154], ["N", "4c", 0.2672, 0.25, 0.0423], ["N", "4c", 0.4543, 0.25, 0.1318], ["N", "4c", 0.5003, 0.25, 0.6167]], "relaxed_in": "r²SCAN", "starting_structure": "a calculated one from the Materials Project"}, "values": {"host_band_gap_eV": 2.79, "stable_charges": [1, 0], "further_charges_may_be_stable": true, "transition_levels": [{"charges": "+1/0", "above_valence_band_eV": null, "below_conduction_band_eV": null}]}, "ground_state": {"method": "r²SCAN", "program": "our DFT code", "energy_above_hull_meV_per_atom": 0, "magnetic_order": "none"}, "notes_on_the_results": {"notes": ["Charges from +1 to −1 were calculated, in a supercell of 108 atoms whose images lie 10.7 Å apart. There, at one mean-value k-point, away from Γ, VASP relaxed twelve defect structures with PBEsol, and then, with r²SCAN, the best at each charge that the defect held. A relaxation stops, often at its first step in the second functional, once it is predicted to gain under 4 meV more in the first or 8 meV in the second, and that gain is counted. One that runs out of steps may have up to 50 meV left. The size correction (after Kumagai and Oba) uses a static permittivity of 14.1 to 16.0 by axis. Of three sites it is on the one that is lowest at a charge of +1, by 3.40 and 3.72 eV in PBEsol. Its other charges were started only there, and on another site its levels may differ. Of the four sites that N has, only three were calculated.", "VASP then ran HSE06 on two of the defect's structures and on the perfect cell, with the atoms held. Those are the states that were stable in r²SCAN or might become so, and the hybrid hasn't tested any other charge. The valence-band top is the perfect cell's highest level, moved by r²SCAN's step from its k-point to the true top, and the gap of 2.8 eV is HSE06's by our DFT code.", "As the Fermi level rises through the gap, the defect's charge goes from +1 to 0. (+1/0) isn't settled: at a charge of 0, the search for a trapped electron found only one that has at most a quarter of its orbital on any one atom, and whose depth this method can't give. Such a carrier can still be a small polaron that one atom shares with its neighbours. By r²SCAN or r²SCAN+rVV10, with the self-interaction taken out, most that we examined had over two thirds of their orbital on seven atoms. It isn't known whether the defect can turn negative.", "Counting from the valence-band top, the study from r²SCAN's energies, in the same gap, has (+1/0) not settled.", "At a charge of +1, it has 6 Ca at 2.58 to 2.79 Å, where N had 6 Ca at 2.33 to 2.57 Å.", "In HSE06 some of the charge is in a band at a charge of 0, so that state is left out.", "At a charge of −1 the extra electrons spread widely from each of the search's usual starting structures that settled in PBEsol, whose conduction band lies too low. So four distorted starting structures were relaxed again at a k-point where that band lies 0.36 eV higher. None gave a settled structure with those electrons localised in the gap. A DX centre isn't ruled out.", "These further numbers aren't settled. A state at a charge of 0 isn't counted, since some of the charge is in a band. If it is counted, then by HSE06's own states, at +1 and 0, (+1/0) lies 0.06 eV inside the conduction band. The energy of an electron in a wide orbital depends on the cell. At its one k-point, the perfect crystal's lowest empty level lies 0.29 eV above the conduction-band bottom, and the electron gains up to 0.08 eV by exchange with itself.", "HSE06 often makes so wide a gap too narrow, by a few tenths of an eV or, in the widest, by over 2 eV, so levels may lie further from one edge or both than is given, and one just inside the true gap may be missed."], "on_the_method": {"known_error": "Twenty donors' levels were 0.13 eV from measured ones on average, but the eight deeper than 0.1 eV were 0.3 off and the worst 1.2."}}, "run_times": {"this_property": ["Our DFT code, r²SCAN single point (36 atoms, 20 k-points): 26 s on 4 vCPUs (Intel Xeon Platinum 8259CL).", "Our DFT code, HSE06 single point with band energies (36 atoms, 24 k-points, bands at 1 k-point): 2.7 min on 32 vCPUs (Intel Xeon).", "Our DFT code, r²SCAN single point with band energies (36 atoms, 48 k-points, bands at 4 k-points): 22 s on 4 vCPUs (AMD EPYC 9R45).", "Our DFT code, r²SCAN DFPT Γ-point phonons, permittivity and Born charges with their ground state (36 atoms, 28 k-points, further k-points of its own for the field's response): 89 s on 16 vCPUs (AMD EPYC).", "pydefect, finite-size charge corrections, 17 runs: 2 to 7 s each on 4 vCPUs, summing to 51 s.", "Its runs, timed or not, include those on the perfect crystal, and the semilocal search for the defect's structures."]}}